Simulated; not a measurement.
{"molecule": "Zr(OEt)", "what": "The cross section and rate for the ionisation of ethoxozirconium by electrons, with its polarisability, in the gas", "formula": "C2H5OZr", "ligands": {"OEt": "ethoxo"}, "about": "Each species is calculated as one molecule in vacuum, in its lowest form found. Molecules are chosen to fill series, and some have never been made.", "series": ["The ions of M(OEt), in the gas", "The ions of ZrX, in the gas", "The ions of ZrClₙ(OEt), in the gas", "The ions of Zr(OEt)ₙ, in the gas"], "method": {"structure": "The lowest form found of the neutral, a doublet, from starts that the learned potential OrbMol-v2 proposed. It was relaxed in ωB97X-D3(BJ), in PySCF.", "cross_section": "The binary-encounter-Bethe (BEB) model of Kim and Rudd (Phys. Rev. A 50, 3954), a formula with no fitted constant, on the binding and kinetic energies of Hartree–Fock orbitals from PySCF 2.15.1. Those are in def2-TZVP. The level with the largest share (83%) of the orbital that ωB97X-D3(BJ)'s ion lacks is moved to ωB97M-V's vertical ionisation energy, as is any that lies above that, and the others keep Hartree–Fock's energies, which are often too deep. The rates depend strongly on those levels, so they're rougher than the peak. It's the total over all the ions that a collision gives, but leaves out excitation followed by autoionisation. Orbitals of like energies are listed together. Atoms beyond Ne have that basis uncontracted, and SBKJC core potentials, after Huo and Kim (Chem. Phys. Lett. 319, 576). Ionisation from those cores is left out.", "on_G₀W₀'s_levels": "The same sum, on ωB97X-D3(BJ)'s orbitals in that basis, with their binding energies from PySCF's G₀W₀ (density-fitted, by analytic continuation), and with no level moved. Each estimates a band of the photoelectron spectrum, without spin–orbit coupling, though beyond about 20 eV a real band often breaks up into satellites. Levels that DFT puts deeper than 40 eV only keep DFT's energies, and are marked so. A level's make-up is Löwdin's, in the free atoms' orbitals. Each spin has levels of its own, which only roughly stand for the ion's multiplets.", "dipole_and_polarisability": "ωB97M-V without its VV10 term, in PySCF, with all electrons in x2c-TZVPPall and diffuse functions. The polarisability is the electronic part alone, from the dipole in small static fields."}, "checks_against_measurements": ["On 1 measured peak cross section of a transition metal's compound, BEB on Hartree–Fock's levels is off by 0.30 Å² (2.0%), but that is too few to judge. BEB on G₀W₀'s levels is off by 9.7%.", "The rates, and the cross sections away from the peak, aren't checked.", "On 23 measured first photoelectron bands of transition metals' compounds (mostly closed shells), G₀W₀ is off by a mean of 0.25 eV (2.6%) and at most 0.7 eV, which passes the limit of 5% that was set beforehand. Their deeper levels aren't checked.", "On 16 measured polarisabilities (of hydrides, halides, three metallocenes and OsO4), ωB97M-V is off by a mean of 0.31 Å³ (3.6%), which passes the limit of 6% that was set beforehand, as do its trends. It had no case like this one, so this counts as unchecked."], "doubts": ["Some of these results are doubtful; see the notes after them."], "vertical_ionisation_energy_eV": {"ωB97M-V": 5.99, "PBE0-D3(BJ)": 5.74, "r²SCAN-D4": 5.71, "B2GP-PLYP-D3(BJ)": 5.87, "CCSD(T)": 6.11}, "Hartree–Fock_orbitals_[binding_eV,kinetic_eV,electrons]": [[5.5, 7.3, 1, "moved to the ionisation energy"], [6.7, 16.6, 1], [9.0, 39.6, 1], [12.5, 46.7, 3], [12.7, 50.3, 1], [14.7, 33.7, 4], [16.2, 44.6, 2], [17.7, 44.4, 2], [17.9, 30.1, 2], [22.9, 40.9, 2], [27.5, 41.0, 2], [35.4, 68.5, 2], [39.9, 41.8, 2], [42.3, 41.9, 4], [68.7, 27.7, 2], [306.3, 436.0, 4], [559.4, 794.4, 2]], "BEB_cross_section_Å²": {"8 eV": 1.32, "10 eV": 2.65, "12 eV": 3.72, "15 eV": 5.15, "20 eV": 7.49, "30 eV": 10.4, "50 eV": 12.4, "70 eV": 12.6, "100 eV": 12.0, "200 eV": 9.34, "500 eV": 5.45, "1000 eV": 3.3}, "its_peak": {"eV": 64, "Å²": 12.7}, "BEB_rate_coefficient_for_Maxwellian_electrons_m³_per_s": {"kT = 2 eV": {"value": 2.9e-15, "with_the_methods'_highest_and_lowest_ionisation_energies": [2.8e-15, 3.4e-15]}, "kT = 3 eV": {"value": 1.1e-14, "with_the_methods'_highest_and_lowest_ionisation_energies": [1.1e-14, 1.3e-14]}, "kT = 5 eV": {"value": 3.9e-14, "with_the_methods'_highest_and_lowest_ionisation_energies": [3.8e-14, 4.2e-14]}, "kT = 10 eV": {"value": 1.3e-13, "with_the_methods'_highest_and_lowest_ionisation_energies": [1.3e-13, 1.3e-13]}}, "on_G₀W₀'s_levels": {"G₀W₀_levels_[binding_eV,kinetic_eV,electrons,make-up]": [[5.8, 10.3, 1, "87% Zr 5s"], [6.3, 13.7, 1, "80% Zr 5s"], [6.8, 38.6, 1, "97% Zr 4d"], [11.3, 50.6, 4, "54% O 2p"], [13.8, 33.9, 4, "47% C 2p, 34% H 1s"], [14.7, 43.5, 2, "50% C 2p, 33% O 2p"], [16.2, 45.6, 2, "39% O 2p, 35% C 2p"], [16.5, 29.4, 2, "56% C 2p, 23% H 1s"], [20.6, 42.4, 2, "31% C 2s, 30% H 1s"], [24.2, 42.7, 2, "50% C 2s, 26% H 1s"], [30.3, 70.0, 2, "57% O 2s"], [36.5, 41.5, 2, "100% Zr 4p"], [37.8, 41.3, 4, "95% Zr 4p"], [60.7, 27.9, 2, "99% Zr 4s", "DFT's"], [280.3, 435.5, 4, "99% C 1s", "DFT's"], [523.3, 793.8, 2, "100% O 1s", "DFT's"]], "BEB_cross_section_Å²": {"8 eV": 1.72, "10 eV": 3.29, "12 eV": 4.56, "15 eV": 6.37, "20 eV": 9.13, "30 eV": 12.4, "50 eV": 14.5, "70 eV": 14.6, "100 eV": 13.8, "200 eV": 10.6, "500 eV": 6.14, "1000 eV": 3.7}, "its_peak": {"eV": 62, "Å²": 14.7}, "BEB_rate_coefficient_for_Maxwellian_electrons_m³_per_s": {"kT = 2 eV": 3.7e-15, "kT = 3 eV": 1.4e-14, "kT = 5 eV": 4.8e-14, "kT = 10 eV": 1.5e-13}, "agreement": "Its first level, at 5.81 eV, is 3% below ωB97M-V's vertical ionisation energy without its spin–orbit shift. Its peak is 16% above that on Hartree–Fock's levels, and its rate at kT = 3 eV is 25% above theirs."}, "in_ωB97M-V": {"dipole_moment_D": 1.4, "mean_polarisability_Å³": 21.9}, "atoms_in_ωB97X-D3(BJ)_Å": "Zr 0.000 0.000 0.000; C -3.752 1.423 -0.440; C -2.499 2.108 0.072; O -1.400 1.221 0.053; H -3.998 0.560 0.183; H -4.595 2.119 -0.421; H -3.608 1.079 -1.467; H -2.246 2.974 -0.548; H -2.636 2.454 1.101", "notes_on_the_results": {"doubts": ["In the reference determinant of B2GP-PLYP-D3(BJ), Zr(OEt) is a mixture of spins (⟨S²⟩ is 0.95, against 0.75 for a pure doublet), which makes B2GP-PLYP-D3(BJ) less sure."]}, "run_times": ["ωB97X-D3(BJ) relaxations of a neutral species, with its vibrations, and its single points in four functionals and with spin–orbit coupling, and its ions at that structure, its Hartree–Fock orbitals and its dipole in small fields, in PySCF (9 atoms): 1,630 s on 4 vCPUs (Intel Xeon).", "ωB97X-D3(BJ) single points of a neutral and its cation, with the neutral's Hartree–Fock orbitals and G0W0 levels, in PySCF (9 atoms): 59 s on 4 vCPUs (Intel Xeon)."]}